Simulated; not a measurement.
{"formula": "Y7Co2Bi2", "space_group": "Imm2", "property": "magnetic ground state among collinear orders", "method": {"name": "r²SCAN", "program": "dft", "known_error": "On metals of V to Ni other than oxides and halides in our tests, it told rightly whether a magnet has a net moment or is an antiferromagnet in 82 of 96, made strong magnets' net moments 14% too large on average, and gave moments to 13 of 22 that have no magnetic order. Its competing phases and elements may have used any of our builds. Put on one zero, their energies agreed within 0.13 meV per atom in nine of ten, but about one magnetic run in fifty ended in another state."}, "notes": ["The moments are spins alone, and a site's is that within a sphere whose radius is about 0.4 of its atom's shortest bond.", "A label such as Y1 counts that element's sites, in the structure's order.", "The values with spin–orbit coupling rest on a further run, with no atom moved and the spins started along c. All the others leave it out.", "r²SCAN puts the magnetic metals Cr, Fe and Co too low in energy beside many of their compounds, so one that has been made can seem unstable, most of all where that element is among its competing phases.", "Plain r²SCAN's moments in the antiferromagnetic metals that we tested were about right where the measured ones are large, but 1 to 2 μB too high where those are about 2 μB or less. Plain r²SCAN also gives moments, small or large, to many metals that have no magnetic order."], "caution": "Some of these results are doubtful; see the notes after them.", "structure": {"cell": {"a": 3.764, "b": 16.313, "c": 9.887}, "sites": [["Y", "2a", 0, 0, 0], ["Y", "4d", 0, 0.1285, 0.4268], ["Y", "4d", 0, 0.311, 0.6255], ["Y", "4d", 0, 0.3511, 0.2781], ["Co", "4d", 0, 0.2427, 0.9248], ["Bi", "2a", 0, 0, 0.6706], ["Bi", "2b", 0, 0.5, 0.7574]], "relaxed_in": "r²SCAN", "starting_structure": "a calculated one from the Alexandria database"}, "values": {"magnetic_order": "antiferromagnetic", "kind_of_order_is_decided_in_this_method": false, "net_moment_μB_per_formula_unit": 0.0, "site_moments_μB": {"Y1": [0.29, -0.29], "Y2": [0.08, -0.08], "Y3": [0.11, -0.11], "Y4": [0.16, -0.16], "Co": [1.37, -1.37]}, "with_spin_orbit": {"sizes_of_spin_moments_μB": {"Y": {"from": 0.09, "to": 0.28}, "Co": 1.36}}, "without_it_on_the_same_k_points": {"sizes_of_spin_moments_μB": {"Y": {"from": 0.09, "to": 0.29}, "Co": 1.36}}, "list_of_orders": [{"order": "parallel spins", "energy_meV_per_magnetic_atom": 0}, {"order": "the ground state's order (spins opposed in none of the Co–Co pairs at 3.76 Å, all at 5.29 Å and none at 7.94 Å)", "energy_meV_per_magnetic_atom": 0.3}, {"order": "spins opposed in none of the Co–Co pairs at 3.76 Å, half at 5.29 Å and all at 7.94 Å", "energy_meV_per_magnetic_atom": 8.0}, {"order": "spins opposed in none of the Co–Co pairs at 3.76 Å, all at 5.29 Å and all at 7.94 Å", "energy_meV_per_magnetic_atom": 8.8}, {"order": "spins opposed in all of the Co–Co pairs at 3.76 Å, half at 5.29 Å and all at 7.94 Å", "energy_meV_per_magnetic_atom": 123}]}, "ground_state": {"method": "r²SCAN", "program": "dft", "energy_above_hull_meV_per_atom": 96}, "notes_on_the_results": {"notes": ["By their coarse meshes of k-points, the list's energies can be several meV off.", "The magnetic order is undecided, since the lowest states are too close to rank with confidence. One of them has a net moment of 1.6 μB per formula unit, and the values are for another. Spins are parallel out to 3.76 Å, and opposed in all of the Co–Co pairs at 5.29 Å and in all at 7.51 Å. The spins form alternating (001) layers, 4.9 Å apart.", "This is the lowest state found from ten collinear starts. The list's distances and energies, per Co, are from rougher runs with fewer k-points, on the structure relaxed from parallel spins. With the two compared states relaxed and with the full k-points, this state lies 2.9 meV per Co below parallel spins. The list leaves out further states, from +11.7 up."]}}